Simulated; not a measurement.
{"formula": "PtS", "space_group": "P4_2/m", "property": "infrared spectrum", "method": {"name": "r²SCAN, from the harmonic vibrations at Γ and the Born charges", "program": "dft", "known_error": "In our tests of r²SCAN on 200 measured infrared and Raman lines of 41 crystals, half of the frequencies were within 1.6% and nine in ten within 7%, soft ones worst, but no intensity was compared with a measurement."}, "notes": ["By symmetry, the optical modes are 5Ag + 6Bg + 5Eg, seen in Raman spectra alone; 5Au + 7Eu, seen in infrared spectra alone; and 5Bu, seen in neither.", "The lines are at their harmonic, transverse frequencies. Stability away from Γ wasn't calculated. Only some are described one by one, mostly the strongest. Intensities are areas, averaged over directions and for a mole of the formula as it's written. A relative one has the largest as 100, and is null where symmetry forbids the line. Brackets give the direction of the field that is absorbed. Only the main shares of the kinetic energy are given. A line with no motion named may still stretch bonds.", "The values leave out spin–orbit coupling.", "The remaining notes are on the crystal's structure and ground state.", "A real form can lie above another if it is made at high pressure or temperature. DFT can also misrank two forms, as r²SCAN puts rutile above anatase, and hcp Co above bcc."], "caution": "Some of these results are doubtful; see the notes after them.", "values": {"infrared_active_lines": 12, "strongest_line_cm-1": 381, "its_intensity_km_per_mol": 27.5, "total_intensity_km_per_mol": 82.9, "highest_polar_longitudinal_frequency_cm-1": 401, "lines": [{"frequency_cm-1": 79, "symmetry": "Bg", "relative_intensity": null, "raman_active": true, "kinetic_energy": "Pt 99%"}, {"frequency_cm-1": 103, "symmetry": "Eu (⊥ c)", "relative_intensity": 3, "raman_active": false, "kinetic_energy": "Pt 99%"}, {"frequency_cm-1": 111, "symmetry": "Au (∥ c)", "relative_intensity": 17, "raman_active": false, "kinetic_energy": "Pt 100%"}, {"frequency_cm-1": 113, "symmetry": "Eu (⊥ c)", "relative_intensity": 35, "raman_active": false, "kinetic_energy": "Pt 96%"}, {"frequency_cm-1": 163, "symmetry": "Eu (⊥ c)", "relative_intensity": 6, "raman_active": false, "kinetic_energy": "Pt 98%"}, {"frequency_cm-1": 361, "symmetry": "Au (∥ c)", "relative_intensity": 10, "raman_active": false, "kinetic_energy": "S 96%", "motion": "stretches Pt–S"}, {"frequency_cm-1": 376, "symmetry": "Eu (⊥ c)", "relative_intensity": 35, "raman_active": false, "kinetic_energy": "S 88%", "motion": "stretches Pt–S"}, {"frequency_cm-1": 381, "symmetry": "Eu (⊥ c)", "relative_intensity": 100, "raman_active": false, "kinetic_energy": "S 88%", "motion": "stretches Pt–S"}, {"frequency_cm-1": 384, "symmetry": "Au (∥ c)", "relative_intensity": 89, "raman_active": false, "kinetic_energy": "S 85%", "motion": "stretches Pt–S"}, {"frequency_cm-1": 443, "symmetry": "Bg", "relative_intensity": null, "raman_active": true, "kinetic_energy": "S 99%", "motion": "stretches Pt–S"}], "all_absorbing_lines_cm-1": [103, 111, 113, 142, 156, 163, 359, 361, 376, 381, 384, 401], "their_relative_intensities": [3, 17, 35, 1, 0, 6, 3, 10, 35, 100, 89, 1]}, "structure": {"cell": {"a": 6.449, "c": 6.618}, "sites": [["Pt", "2c", 0, 0.5, 0], ["Pt", "2e", 0, 0, 0.25], ["Pt", "4j", 0.4709, 0.2557, 0], ["S", "8k", 0.1936, 0.3073, 0.227]], "relaxed_in": "r²SCAN", "starting_structure": "a calculated one from the Materials Project"}, "ground_state": {"method": "r²SCAN", "program": "dft", "energy_above_hull_meV_per_atom": 36, "magnetic_order": "none"}, "notes_on_the_results": {"notes": ["The second strongest line, at 384 cm⁻¹, is 89% as strong as the strongest, so a small error could make them change places.", "The Born charges, as means over directions and each element's atoms, are −0.78 for Pt and 0.78 for S.", "The remaining notes are on the crystal's structure and ground state.", "The crystal lies 36 meV per atom above another structure of this formula, a measured one (COD 1011334) in space group P4_2/mmc.", "In r²SCAN, a gap as narrow as this crystal's is often half the real one, or less."]}, "run_times": {"this_property": ["r²SCAN DFPT Γ-point phonons, permittivity and Born charges with their ground state (16 atoms, 128 k-points, 360-point k-mesh for the field's response in a reduced basis): 8.9 min on 16 vCPUs (AMD EPYC)."]}}